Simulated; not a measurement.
{"formula": "GaSnON", "space_group": "Pca2_1", "property": "band gap", "method": {"name": "HSE06, without phonons or spin–orbit coupling, but for the values that name the coupling", "program": "dft", "known_error": "In our tests on 150 semiconductors to which it gave 1 to 4 eV, HSE06 missed the measured gap by 0.3 eV on average, and was up to about 1 eV too narrow in ionic ones."}, "notes": ["The change that spin–orbit coupling makes to the gap is from HSE06 made self-consistent with it."], "structure": {"cell": {"a": 5.531, "b": 8.757, "c": 5.156}, "sites": [["Ga", "4a", 0.0777, 0.0803, 0], ["Sn", "4a", 0.0429, 0.6787, 0.0132], ["O", "4a", 0.1057, 0.7534, 0.6279], ["N", "4a", 0.0955, 0.0962, 0.6267]], "relaxed_in": "r²SCAN+rVV10", "starting_structure": "a calculated one from the Open Quantum Materials Database"}, "values": {"band_gap_eV": 2.7, "gap_type": "direct", "valence_top_at": "Γ", "conduction_bottom_at": "Γ", "least_direct_gap_eV": 2.7, "band_gap_with_spin_orbit_eV": 2.69, "least_direct_gap_with_spin_orbit_eV": 2.69}, "ground_state": {"method": "r²SCAN+rVV10", "program": "dft", "energy_above_hull_meV_per_atom": 76, "band_gap_eV": 2.2, "band_gap_with_spin_orbit_eV": 2.19, "magnetic_order": "none"}, "run_times": {"this_property": ["HSE06 single point with band energies (16 atoms, 54 k-points, bands at 5 k-points): 29 s on 16 vCPUs (AMD EPYC).", "HSE06 single point (16 atoms, 18 k-points): 15 s on 16 vCPUs (AMD EPYC).", "HSE06+SOC single point (16 atoms, 18 k-points): 65 s on 16 vCPUs (AMD EPYC).", "Together these used 29 vCPU-minutes."]}}